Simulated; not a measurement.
{"material": "P6₃/mmc Ti₂AlC(0001) on P-6m2 WN(0001)", "family": "joints between two conductors", "design": {"substrate": "WN", "film": "Ti2AlC", "fit": 1}, "method": "One abrupt interface between two stoichiometric slabs in vacuum, at 0 K, with the film strained to the substrate. Indices are on the axes of each space group's standard setting. Each crystal was relaxed beforehand in r²SCAN+rVV10 in VASP. The learned potential PET-MAD ranked its faces and endings, and with D3 chose the arrangement, and but for magnetic metals and some other magnets set the film's thinning and inner displacements and each slab's far face, which DFT holds as they are. r²SCAN+rVV10 in our DFT code (PAW, 480 eV, dipole correction) relaxed up to 6 Å on each side of the interface, and the same atoms of each slab alone, for up to three pairs of endings. The values are those of the pair with the highest work of separation less the cost of its two cuts, which is the potential's less what the bare slabs gain in DFT.", "check_against_measurements": {"summary": "The works were compared with published values for 30 pairs. The 6 pairs of solid elements, whose values rest on estimated surface energies, were 0.27 J/m² off (root mean square), but the 24 of a metal on a carbide, nitride or boride, mostly measured as liquid drops and then raised by 28% (the median by which the solid metals' calculated surface energies exceed their liquids' measured surface tensions), were 1.3 J/m² too high on average, and their differences hardly beat predicting none (1.15 against 1.26 J/m²). The work functions of 41 faces, nearly all of elements, were 0.31 eV off, and 0.11 eV too low on average. Works between other compounds, and the distance, are unchecked. About a fifth of the library was added after this comparison: most of its magnets, ordered alloys and semimetals, every crystal of over 24 atoms, and those with Pr, Nd or a noble gas.", "properties": {"work of separation": {"bar": "missed, with an error in a change of 1.18 J/m², against a bar of 0.45 and 1.44 for predicting no change", "least_change_taken_as_resolved": "1.45 J/m²"}, "contact potential": {"bar": "missed, with an error in a change of 0.41 eV, against a bar of 0.30 and 0.82 for predicting no change", "least_change_taken_as_resolved": "0.45 eV"}}}, "warnings": ["Nothing tests how far the two crystals would react in time, or whether this interface could be grown. Other faces, endings or oxygen contents can give very different values."], "substrate": {"formula": "WN", "space_group": "P-6m2", "lattice_lengths_A": [2.845, 2.845, 2.888], "face": "(0001)", "cells_in_the_ending": 1, "outer_planes_before_relaxing": "N, W at 1.4 Å, N at 2.9 Å", "on_the_relaxed_bare_face": "each element's outermost atom lies at a depth of 0.0 Å for N and 1.1 Å for W", "bare_work_function_eV": 7.13}, "film": {"formula": "Ti2AlC", "space_group": "P6_3/mmc", "lattice_lengths_A": [3.052, 3.052, 13.682], "face": "(0001)", "cells_in_the_ending": 1, "outer_planes_before_relaxing": "Ti, C at 1.1 Å, Ti at 2.3 Å", "on_the_relaxed_bare_face": "each element's outermost atom lies at a depth of 0.0 Å for Ti, 1.2 Å for C and 4.6 Å for Al", "note": "The lattice lengths are the unstrained crystal's, and the bare levels the strained film's.", "bare_work_function_eV": 4.75}, "fit": "12 cells of Ti₂AlC(0001) on 13 of WN(0001), with [01-10] along [7-5-20], in 91.1 Å² and 200 atoms; the film is strained by −3.0% and −3.0% in the plane and +1.6% along its normal", "values": {"work_of_separation_J_per_m2": 6.17, "shortest_distance_across_A": 1.97, "contact_potential_eV": -2.38}, "standard_errors": {"work_of_separation_J_per_m2": 0.08, "contact_potential_eV": 0.92, "shortest_distance_across_A": 0.31}, "definitions": {"work_of_separation_J_per_m2": "The energy to part the interface into two relaxed slabs, with the film still strained.", "shortest_distance_across_A": "The shortest distance between an atom of the substrate and one of the film.", "contact_potential_eV": "The film's work function less the substrate's, on the bare faces that join.", "standard_errors": "Rough allowances for tied endings, a field in a slab, charge in r²SCAN's bands or a semimetal's gap on the k-mesh. They aren't statistical, and leave out the method's own error."}, "search": ["the learned potential PET-MAD, with D3's dispersion, relaxed 64 placings of 4 pairs of endings, and has a work of separation of 6.55 J/m² for this one", "WN ends, before relaxing and in one cell of its face, in N, W at 1.4 Å, N at 2.9 Å", "Ti₂AlC ends, before relaxing and in one cell of its face, in Ti, C at 1.1 Å, Ti at 2.3 Å"], "other_endings": ["in the same DFT with WN ending in W, N at 1.4 Å, W at 2.9 Å, which ranks 0.13 J/m² behind: contact potential −0.54 eV and work of separation 6.01 J/m², with a bare work function of 5.28 eV for WN and Ti–W nearest across (its joined cell's furthest atom, of W, moved 0.20 Å)", "another pair of endings ties with the first, in this ranking or in the potential's alone, so its values could have come first"], "bonding": "shortest distance across 1.97 Å (Ti–N, the film's atom first); contacts within 1.17 times their covalent radii and 0.7 Å of both atoms' shortest: Ti–N 29.6 per nm² at 1.97–2.60 Å", "structure": {"cell_A": [[-2.845, 9.855, 0.0], [-7.112, -7.391, 0.0], [0.0, 0.0, 38.4]], "symbols": "W N W N W N W N W N W N W N W N W N W N W N W N W N W N W N W N W N W N W N W N W N W N W N W N W N W N W N W N W N W N W N W N W N W N W N W N W N W N W N W N W N W N W N W N W N W N W N W N W N W N W N W N Al Ti C Ti Al Ti C Ti Al Ti C Ti Al Ti C Ti Al Ti C Ti Al Ti C Ti Al Ti C Ti Al Ti C Ti Al Ti C Ti Al Ti C Ti Al Ti C Ti Al Ti C Ti Al Ti C Ti Al Ti C Ti Al Ti C Ti Al Ti C Ti Al Ti C Ti Al Ti C Ti Al Ti C Ti Al Ti C Ti Al Ti C Ti Al Ti C Ti Al Ti C Ti Al Ti C Ti", "substrate_atoms": 104, "positions_from_the_learned_potential_A": [[-5.68, -4.92, 7.68], [-5.68, -3.28, 9.11], [-5.68, -4.92, 10.49], [-5.69, -3.28, 11.94], [-5.69, -4.92, 13.36], [-5.69, -3.29, 14.81], [-5.66, -4.93, 16.23], [-5.69, -3.29, 17.58], [-7.11, -2.46, 7.68], [-7.1, -0.82, 9.11], [-7.1, -2.46, 10.49], [-7.11, -0.82, 11.94], [-7.11, -2.47, 13.36], [-7.1, -0.85, 14.79], [-7.13, -2.5, 16.23], [-7.18, -0.91, 17.48], [-8.53, 0.01, 7.68], [-8.53, 1.65, 9.11], [-8.53, 0.0, 10.49], [-8.53, 1.64, 11.94], [-8.53, -0.01, 13.35], [-8.52, 1.64, 14.75], [-8.54, -0.04, 16.18], [-8.52, 1.57, 17.39], [-4.26, -2.46, 7.68], [-4.26, -0.82, 9.11], [-4.26, -2.46, 10.49], [-4.26, -0.82, 11.94], [-4.28, -2.46, 13.36], [-4.27, -0.81, 14.81], [-4.29, -2.44, 16.23], [-4.25, -0.8, 17.51], [-5.68, 0.01, 7.68], [-5.68, 1.65, 9.11], [-5.68, 0.0, 10.49], [-5.69, 1.64, 11.94], [-5.69, 0.0, 13.37], [-5.67, 1.63, 14.83], [-5.7, -0.03, 16.25], [-5.7, 1.53, 17.58], [-7.11, 2.47, 7.68], [-7.1, 4.11, 9.11], [-7.1, 2.47, 10.49], [-7.11, 4.11, 11.94], [-7.1, 2.47, 13.36], [-7.11, 4.1, 14.8], [-7.09, 2.44, 16.23], [-7.1, 4.07, 17.51], [-2.84, 0.01, 7.68], [-2.84, 1.65, 9.11], [-2.84, 0.0, 10.49], [-2.84, 1.64, 11.94], [-2.85, 0.01, 13.36], [-2.85, 1.66, 14.83], [-2.84, 0.03, 16.24], [-2.75, 1.69, 17.59], [-4.26, 2.47, 7.68], [-4.26, 4.11, 9.11], [-4.26, 2.47, 10.49], [-4.26, 4.11, 11.94], [-4.27, 2.47, 13.39], [-4.29, 4.09, 14.83], [-4.27, 2.46, 16.32], [-4.36, 4.16, 17.58], [-5.68, 4.93, 7.68], [-5.68, 6.57, 9.11], [-5.68, 4.93, 10.49], [-5.69, 6.57, 11.94], [-5.69, 4.93, 13.37], [-5.72, 6.57, 14.79], [-5.71, 4.94, 16.25], [-5.73, 6.66, 17.48], [-9.95, 2.47, 7.68], [-7.1, -5.74, 9.11], [-9.95, 2.47, 10.49], [-7.11, -5.75, 11.94], [-7.11, -7.38, 13.35], [-7.1, -5.73, 14.79], [-9.93, 2.47, 16.18], [-7.02, -5.76, 17.48], [-1.42, 2.47, 7.68], [-1.41, 4.11, 9.11], [-1.41, 2.47, 10.49], [-1.42, 4.11, 11.94], [-1.42, 2.47, 13.37], [-1.43, 4.1, 14.8], [-1.4, 2.47, 16.25], [-1.46, 4.1, 17.51], [-2.84, 4.93, 7.68], [-2.84, 6.57, 9.11], [-2.84, 4.93, 10.49], [-2.84, 6.57, 11.94], [-2.85, 4.92, 13.36], [-2.86, 6.55, 14.76], [-2.88, 4.91, 16.23], [-2.91, 6.58, 17.39], [-4.26, 7.4, 7.68], [-1.41, -0.82, 9.11], [-4.26, 7.4, 10.49], [-1.42, -0.82, 11.94], [-4.28, 7.39, 13.35], [-1.43, -0.8, 14.76], [-4.29, 7.41, 16.18], [-1.37, -0.78, 17.39], [-5.45, 1.21, 30.72], [-6.65, -0.02, 28.46], [-7.12, 1.63, 27.27], [-5.46, 1.22, 26.1], [-6.65, -0.01, 23.83], [-5.45, 1.24, 21.53], [-7.13, 1.67, 20.35], [-6.61, 0.04, 19.21], [-1.9, 4.91, 30.72], [-3.09, 3.68, 28.46], [-3.56, 5.32, 27.27], [-1.9, 4.91, 26.1], [-3.09, 3.68, 23.83], [-1.89, 4.9, 21.56], [-3.52, 5.31, 20.34], [-3.03, 3.66, 19.13], [-6.17, -1.66, 30.72], [-7.36, -2.89, 28.46], [-7.83, -1.25, 27.27], [-6.17, -1.66, 26.1], [-7.36, -2.89, 23.83], [-6.15, -1.65, 21.56], [-7.79, -1.24, 20.41], [-7.3, -2.81, 19.16], [-3.32, -0.84, 30.72], [-4.51, -2.07, 28.46], [-4.99, -0.43, 27.27], [-3.33, -0.84, 26.1], [-4.51, -2.06, 23.83], [-3.34, -0.85, 21.56], [-4.99, -0.45, 20.36], [-4.47, -2.15, 19.16], [-2.61, 2.04, 30.72], [-3.8, 0.81, 28.46], [-4.27, 2.45, 27.27], [-2.61, 2.04, 26.1], [-3.8, 0.81, 23.83], [-2.64, 2.04, 21.53], [-4.28, 2.45, 20.28], [-3.84, 0.77, 19.13], [-6.88, -4.53, 30.72], [-0.96, 1.63, 28.46], [-1.43, 3.27, 27.27], [-6.88, -4.53, 26.1], [-0.96, 1.63, 23.83], [-6.9, -4.52, 21.56], [-1.41, 3.28, 20.36], [-1.01, 1.63, 19.21], [-4.03, -3.71, 30.72], [-5.22, -4.94, 28.46], [-5.7, -3.3, 27.27], [-4.04, -3.71, 26.1], [-5.22, -4.94, 23.83], [-4.04, -3.73, 21.57], [-5.7, -3.3, 20.43], [-5.32, -4.93, 19.16], [-0.48, -0.02, 30.72], [-1.67, -1.25, 28.46], [-2.14, 0.39, 27.27], [-0.48, -0.01, 26.1], [-1.67, -1.24, 23.83], [-0.51, -0.01, 21.58], [-2.17, 0.37, 20.34], [-1.68, -1.3, 19.27], [-7.59, 3.27, 30.72], [-8.78, 2.04, 28.46], [-6.41, -6.18, 27.27], [-7.59, 3.27, 26.1], [-8.78, 2.04, 23.83], [-7.6, 3.29, 21.56], [-6.44, -6.15, 20.41], [-8.83, 2.08, 19.27], [-4.74, 4.09, 30.72], [-5.93, 2.86, 28.46], [-6.41, 4.5, 27.27], [-4.75, 4.09, 26.1], [-5.93, 2.86, 23.83], [-4.74, 4.07, 21.53], [-6.43, 4.52, 20.36], [-5.95, 2.91, 19.13], [-4.03, 6.96, 30.72], [-5.22, 5.73, 28.46], [-2.85, -2.48, 27.27], [-4.04, 6.97, 26.1], [-5.22, 5.74, 23.83], [-4.03, 6.93, 21.58], [-2.86, -2.52, 20.41], [-5.2, 5.68, 19.21], [-8.3, 0.39, 30.72], [-2.38, 6.55, 28.46], [-2.85, 8.2, 27.27], [-8.3, 0.4, 26.1], [-2.38, 6.56, 23.83], [-8.28, 0.42, 21.58], [-2.85, 8.2, 20.4], [-2.32, 6.58, 19.27]], "relaxed_positions_A": [[-5.68, -4.92, 7.68], [-5.68, -3.28, 9.11], [-5.68, -4.92, 10.49], [-5.69, -3.28, 11.94], [-5.67, -4.91, 13.37], [-5.66, -3.26, 14.83], [-5.64, -4.91, 16.25], [-5.67, -3.27, 17.6], [-7.11, -2.46, 7.68], [-7.1, -0.82, 9.11], [-7.1, -2.46, 10.49], [-7.11, -0.82, 11.94], [-7.09, -2.45, 13.37], [-7.08, -0.82, 14.82], [-7.1, -2.47, 16.25], [-7.13, -0.87, 17.5], [-8.53, 0.01, 7.68], [-8.53, 1.65, 9.11], [-8.53, 0.0, 10.49], [-8.53, 1.64, 11.94], [-8.52, 0.01, 13.35], [-8.48, 1.66, 14.8], [-8.52, -0.0, 16.2], [-8.48, 1.61, 17.42], [-4.26, -2.46, 7.68], [-4.26, -0.82, 9.11], [-4.26, -2.46, 10.49], [-4.26, -0.82, 11.94], [-4.26, -2.46, 13.37], [-4.25, -0.78, 14.83], [-4.26, -2.42, 16.25], [-4.23, -0.78, 17.54], [-5.68, 0.01, 7.68], [-5.68, 1.65, 9.11], [-5.68, 0.0, 10.49], [-5.69, 1.64, 11.94], [-5.67, 0.01, 13.37], [-5.64, 1.67, 14.86], [-5.67, 0.0, 16.26], [-5.67, 1.58, 17.59], [-7.11, 2.47, 7.68], [-7.1, 4.11, 9.11], [-7.1, 2.47, 10.49], [-7.11, 4.11, 11.94], [-7.09, 2.48, 13.36], [-7.07, 4.14, 14.84], [-7.06, 2.47, 16.24], [-7.07, 4.11, 17.54], [-2.84, 0.01, 7.68], [-2.84, 1.65, 9.11], [-2.84, 0.0, 10.49], [-2.84, 1.64, 11.94], [-2.84, 0.02, 13.37], [-2.82, 1.69, 14.86], [-2.82, 0.05, 16.25], [-2.75, 1.7, 17.6], [-4.26, 2.47, 7.68], [-4.26, 4.11, 9.11], [-4.26, 2.47, 10.49], [-4.26, 4.11, 11.94], [-4.26, 2.48, 13.4], [-4.25, 4.12, 14.86], [-4.24, 2.49, 16.31], [-4.31, 4.17, 17.59], [-5.68, 4.93, 7.68], [-5.68, 6.57, 9.11], [-5.68, 4.93, 10.49], [-5.69, 6.57, 11.94], [-5.68, 4.93, 13.37], [-5.69, 6.6, 14.82], [-5.68, 4.97, 16.26], [-5.7, 6.67, 17.51], [-9.95, 2.47, 7.68], [-7.1, -5.74, 9.11], [-9.95, 2.47, 10.49], [-7.11, -5.75, 11.94], [-7.1, -7.37, 13.35], [-7.07, -5.71, 14.83], [-9.9, 2.49, 16.2], [-7.0, -5.73, 17.51], [-1.42, 2.47, 7.68], [-1.41, 4.11, 9.11], [-1.41, 2.47, 10.49], [-1.42, 4.11, 11.94], [-1.42, 2.48, 13.37], [-1.4, 4.11, 14.83], [-1.38, 2.49, 16.26], [-1.42, 4.13, 17.53], [-2.84, 4.93, 7.68], [-2.84, 6.57, 9.11], [-2.84, 4.93, 10.49], [-2.84, 6.57, 11.94], [-2.84, 4.93, 13.37], [-2.83, 6.58, 14.79], [-2.84, 4.94, 16.24], [-2.87, 6.61, 17.41], [-4.26, 7.4, 7.68], [-1.41, -0.82, 9.11], [-4.26, 7.4, 10.49], [-1.42, -0.82, 11.94], [-4.27, 7.41, 13.35], [-1.4, -0.77, 14.8], [-4.26, 7.44, 16.2], [-1.35, -0.75, 17.42], [-5.44, 1.22, 30.75], [-6.63, -0.01, 28.49], [-7.1, 1.63, 27.31], [-5.45, 1.22, 26.13], [-6.63, -0.01, 23.86], [-5.44, 1.25, 21.56], [-7.12, 1.67, 20.38], [-6.6, 0.04, 19.23], [-1.88, 4.92, 30.75], [-3.07, 3.69, 28.49], [-3.55, 5.33, 27.31], [-1.89, 4.92, 26.13], [-3.08, 3.69, 23.86], [-1.88, 4.91, 21.58], [-3.53, 5.32, 20.38], [-3.04, 3.69, 19.17], [-6.15, -1.65, 30.75], [-7.34, -2.88, 28.49], [-7.82, -1.24, 27.31], [-6.16, -1.65, 26.13], [-7.34, -2.88, 23.86], [-6.14, -1.64, 21.58], [-7.78, -1.23, 20.42], [-7.29, -2.82, 19.18], [-3.31, -0.83, 30.75], [-4.5, -2.06, 28.49], [-4.97, -0.42, 27.31], [-3.31, -0.83, 26.13], [-4.5, -2.06, 23.86], [-3.34, -0.83, 21.58], [-4.98, -0.43, 20.38], [-4.48, -2.12, 19.18], [-2.6, 2.04, 30.75], [-3.79, 0.81, 28.49], [-4.26, 2.45, 27.31], [-2.6, 2.04, 26.13], [-3.79, 0.82, 23.86], [-2.63, 2.05, 21.56], [-4.27, 2.46, 20.32], [-3.82, 0.79, 19.16], [-6.86, -4.53, 30.75], [-0.94, 1.63, 28.49], [-1.42, 3.27, 27.31], [-6.87, -4.53, 26.13], [-0.94, 1.64, 23.86], [-6.89, -4.51, 21.58], [-1.4, 3.28, 20.38], [-1.0, 1.65, 19.22], [-4.02, -3.71, 30.75], [-5.21, -4.94, 28.49], [-5.68, -3.3, 27.31], [-4.02, -3.7, 26.13], [-5.21, -4.93, 23.86], [-4.03, -3.72, 21.58], [-5.69, -3.29, 20.44], [-5.29, -4.91, 19.18], [-0.46, -0.01, 30.75], [-1.65, -1.24, 28.49], [-2.13, 0.4, 27.31], [-0.47, -0.01, 26.13], [-1.65, -1.24, 23.86], [-0.5, 0.0, 21.6], [-2.16, 0.38, 20.37], [-1.67, -1.29, 19.29], [-7.57, 3.27, 30.75], [-8.76, 2.04, 28.49], [-6.39, -6.17, 27.31], [-7.58, 3.28, 26.13], [-8.77, 2.05, 23.86], [-7.59, 3.3, 21.58], [-6.43, -6.14, 20.43], [-8.82, 2.08, 19.3], [-4.73, 4.09, 30.75], [-5.92, 2.86, 28.49], [-6.39, 4.51, 27.31], [-4.73, 4.1, 26.13], [-5.92, 2.87, 23.86], [-4.73, 4.08, 21.56], [-6.42, 4.53, 20.39], [-5.95, 2.91, 19.17], [-4.02, 6.97, 30.75], [-5.21, 5.74, 28.49], [-2.84, -2.47, 27.31], [-4.02, 6.97, 26.13], [-5.21, 5.74, 23.86], [-4.02, 6.95, 21.6], [-2.86, -2.51, 20.43], [-5.2, 5.69, 19.23], [-8.29, 0.4, 30.75], [-2.36, 6.56, 28.49], [-2.84, 8.2, 27.31], [-8.29, 0.4, 26.13], [-2.36, 6.56, 23.86], [-8.28, 0.42, 21.6], [-2.85, 8.2, 20.42], [-2.32, 6.58, 19.3]], "largest_force_eV_per_A": 0.049}, "run_times": ["structure search with the learned potential PET-MAD and D3 (200 atoms): 372 s on 16 vCPUs (AMD EPYC).", "r²SCAN+rVV10 relaxation of a slab in our DFT code, 5 runs (96 to 200 atoms): 59 to 385 s each on 16 vCPUs (AMD EPYC).", "r²SCAN+rVV10 single point of a slab in our DFT code, 2 runs (200 atoms): 223 to 228 s each on 60 vCPUs (Intel Xeon).", "r²SCAN+rVV10 single point of a slab in our DFT code, 3 runs (96 to 104 atoms): 43 to 105 s each on 16 vCPUs (AMD EPYC)."]}